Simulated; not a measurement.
{"formula": "Sr2CuGa", "space_group": "R3m", "property": "relaxed structure and formation energy", "method": {"name": "r²SCAN+rVV10", "program": "dft", "known_error": "On layered crystals in our tests, it missed measured formation enthalpies by 0.08 eV per atom and volumes by 1.9% on average. Its competing phases and elements may have used any of our builds. Put on one zero, their energies agreed within 0.13 meV per atom in nine of ten, but about one magnetic run in fifty ended in another state."}, "notes": ["A learned potential took the relaxation's first steps, and DFT finished it. No distortion of lower symmetry was looked for, except any that an order of spins or orbitals brings, so the crystal may be unstable against one.", "The hull is built from a list of measured and predicted phases of these elements, in the same method. Most of those were relaxed by a learned potential and then loosely by DFT, which in a few left the potential's cell as it was.", "In our tests the cohesive energies of 22 transition metals missed by 0.4 eV per atom on average, and a compound carries its elements' errors in proportion.", "The states at the Fermi level are averaged over about 0.1 eV.", "A label such as Sr1 counts that element's sites, in the structure's order.", "Our list of phases has no other structure of this formula, so none was compared."], "caution": "Some of these results are doubtful; see the notes after them.", "structure": {"cell": {"a": 4.372, "c": 23.716}, "sites": [["Sr", "3a", 0, 0, 0], ["Sr", "3a", 0, 0, 0.1701], ["Cu", "3a", 0, 0, 0.4181], ["Ga", "3a", 0, 0, 0.7517]], "relaxed_in": "r²SCAN+rVV10", "before_relaxation": {"source": "a calculated one from the Alexandria database", "space_group": "R3m", "cell": {"a": 4.435, "c": 23.688}, "sites": [["Sr", "3a", 0, 0, 0], ["Sr", "3a", 0, 0, 0.1701], ["Cu", "3a", 0, 0, 0.4182], ["Ga", "3a", 0, 0, 0.7516]]}}, "values": {"formation_energy_eV_per_atom": -0.26, "energy_above_hull_meV_per_atom": 22, "cohesive_energy_eV_per_atom": 3.02, "band_gap_eV": 0.0, "states_at_fermi_level_per_eV_per_atom": 0.57, "unenhanced_sommerfeld_coefficient_mJ_per_K2_per_mol_of_atoms": 1.35, "density_g_per_cm3": 3.92, "volume_Å3_per_atom": 32.71, "magnetic_order": "ferromagnetic", "kind_of_order_is_decided_in_this_method": false, "net_moment_μB_per_formula_unit": 0.25, "dimensions_of_bonding": 2, "is_polar": true, "nearest_neighbours_Å": {"Cu–Ga": 2.52, "Sr–Cu": 3.23, "Sr–Ga": 3.23}, "neighbours": {"Sr1": "3 Cu at 3.23 Å and 3 Ga at 3.23 Å", "Sr2": "3 Ga at 3.23 Å and 3 Cu at 3.23 Å", "Cu": "3 Ga at 2.52 Å and 6 Sr at 3.23 Å", "Ga": "3 Cu at 2.52 Å and 6 Sr at 3.23 Å"}, "lowest_mixture_of_other_formulas": [{"formula": "Sr8Ga7", "space_group": "P2_13", "share_of_atoms": 0.536, "formation_energy_eV_per_atom": -0.483, "structure_is_from": "the Materials Project"}, {"formula": "SrCu", "space_group": "P6_3/mmc", "share_of_atoms": 0.411, "formation_energy_eV_per_atom": -0.051, "structure_is_from": "the Materials Project"}, {"formula": "SrCu5", "space_group": "P6/mmm", "share_of_atoms": 0.054, "formation_energy_eV_per_atom": -0.036, "structure_is_from": "the Materials Project"}], "energy_above_that_mixture_meV_per_atom": 22}, "notes_on_the_results": {"notes": ["The strongest bonds, judged by their lengths, form layers, and the shortest contact between those is Sr–Sr at 4.62 Å.", "The formation energy is relative to fcc Sr (ferromagnetic in r²SCAN+rVV10, unlike the real metal; the moments lower that metal by about 8 meV per Sr atom), fcc Cu and α-Ga.", "The relaxed crystal is itself among the listed phases, one from Alexandria.", "The magnetic order is undecided, since no order with opposed spins was tried. DFT often gives a metal weak moments that the real one lacks, so this one's may not be real."]}, "run_times": {"relaxation_and_ground_state": ["The learned potential PET-MAD, first guess at the structure, which DFT may not use (4 atoms): 18 s on 4 vCPUs (Intel Xeon).", "r²SCAN+rVV10 single point, 4 runs (4 atoms): from 6 s (256 k-points, light settings) to 17 s (256 k-points, spin-polarised, light settings) on 4 vCPUs (AMD EPYC), summing to 48 s.", "r²SCAN+rVV10 relaxation, 3 runs (4 atoms): from 16 s (1,728 k-points, 5 steps) to 48 s (1,728 k-points, spin-polarised, 4 steps) on 16 vCPUs (AMD EPYC), summing to 85 s.", "r²SCAN+rVV10 single point with band energies (4 atoms, 1,728 k-points, bands at 180 k-points, spin-polarised): 35 s on 16 vCPUs (AMD EPYC).", "Together these used 36 vCPU-minutes."]}}